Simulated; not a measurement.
{"formula": "Ag2BiO3", "space_group": "Pnn2", "property": "phonon spectrum", "method": {"name": "harmonic phonons by finite displacements in r²SCAN", "program": "The DFT code for the forces and phonopy 4.13 for the interpolation, with our own scripts for the force constants and sums", "known_error": "In our tests of r²SCAN on insulators without moments, the highest optical frequency at Γ, without any longitudinal shift, was typically 1.3% from the measured one (91 crystals) and the entropy at 298 K 1.2% (62), with nine in ten within about 6 and 4%, but one soft polar mode was 30% too low."}, "notes": ["The force constants are from frozen waves at 8 distinct wavevectors, on a superlattice that is at least 12 Å across.", "The LO–TO splitting is from Born charges and ε∞ found by perturbation theory with r²SCAN.", "The optical frequencies at Γ are without the shift of the longitudinal modes.", "The sums over the modes are given whether or not the crystal survives to each temperature, and leave out anharmonicity and thermal expansion.", "An instability between the calculated wavevectors could be missed, as could a weak one to a uniform strain.", "The Debye temperature is that of a Debye spectrum with the same mean frequency, and can lie far from the usual one, which rests on the sound waves.", "The dispersion's lines are in the reciprocal axes of the conventional cell, and run from Γ up to the wave that doubles the primitive cell. A point with * is interpolated, which is least sure for the lowest branches, and can make a real mode imaginary. At ζ = 0 the longitudinal modes have their shift for that direction.", "Wavevectors q are in the reciprocal axes of the conventional cell.", "The vibrations are calculated without spin–orbit coupling, which can shift them with such heavy atoms.", "The remaining notes are on the crystal's structure and ground state.", "r²SCAN puts Cu's and Ag's filled d levels too high, so such a compound's gap is typically 0.8 to 1.5 eV too narrow, and can close."], "caution": "Some of these results are doubtful; see the notes after them.", "values": {"has_imaginary_modes": null, "highest_frequency_cm-1": 520, "optical_frequencies_at_gamma_cm-1": [21, 29, 41, 41, 43, 45, 46, 51, 58, 59, 60, 63, 66, 69, 69, 79, 80, 81, 81, 90, 96, 99, 99, 104, 109, 117, 122, 125, 128, 132, 138, 157, 173, 185, 190, 193, 194, 261, 269, 283, 286, 304, 307, 310, 312, 328, 335, 346, 346, 360, 362, 377, 388, 389, 407, 418, 430, 440, 442, 449, 450, 458, 461, 469, 486, 487, 488, 494, 511], "highest_longitudinal_frequency_at_gamma_cm-1": 516, "frequencies_at_zone_boundary_cm-1": {"q = (0, 0, 1/2)": [11, 11, 26, 26, 40, 40, 43, 43, 49, 49, 58, 58, 62, 62, 68, 68, 73, 73, 76, 76, 79, 79, 85, 85, 98, 98, 102, 102, 117, 117, 131, 131, 144, 144, 166, 166, 189, 189, 195, 195, 263, 263, 283, 283, 304, 304, 326, 326, 330, 330, 358, 358, 367, 367, 380, 380, 407, 407, 429, 429, 441, 441, 450, 450, 460, 460, 480, 480, 488, 488, 509, 509], "q = (0, 1/2, 1/2)": [23, 23, 30, 30, 32, 32, 44, 44, 49, 49, 52, 52, 55, 55, 68, 68, 75, 75, 85, 85, 92, 92, 94, 94, 101, 101, 106, 106, 116, 116, 121, 121, 141, 141, 147, 147, 174, 174, 203, 203, 270, 270, 278, 278, 309, 309, 321, 321, 348, 348, 357, 357, 367, 367, 381, 381, 391, 391, 403, 403, 407, 407, 440, 440, 489, 489, 497, 497, 506, 506, 518, 518], "q = (1/2, 1/2, 0)": [29, 29, 35, 35, 37, 37, 48, 48, 52, 52, 57, 57, 63, 63, 66, 66, 74, 74, 78, 78, 84, 84, 84, 84, 95, 95, 101, 101, 121, 121, 133, 133, 144, 144, 152, 152, 167, 167, 202, 202, 265, 265, 288, 288, 316, 316, 332, 332, 338, 338, 353, 353, 369, 369, 380, 380, 387, 387, 404, 404, 414, 414, 427, 427, 491, 491, 492, 492, 506, 506, 512, 512], "q = (0, 1/2, 0)": [29, 29, 31, 31, 41, 41, 43, 43, 48, 48, 54, 54, 56, 56, 66, 66, 75, 75, 87, 87, 92, 92, 94, 94, 102, 102, 106, 106, 114, 114, 122, 122, 137, 137, 149, 149, 174, 174, 202, 202, 274, 274, 276, 276, 299, 299, 328, 328, 347, 347, 351, 351, 378, 378, 383, 383, 389, 389, 398, 398, 409, 409, 439, 439, 488, 488, 500, 500, 505, 505, 518, 518], "q = (1/2, 0, 1/2)": [30, 30, 34, 34, 40, 40, 44, 44, 51, 51, 60, 60, 63, 63, 67, 67, 69, 69, 73, 73, 81, 81, 85, 85, 95, 95, 108, 108, 114, 114, 132, 132, 140, 140, 160, 160, 185, 185, 192, 192, 267, 267, 298, 298, 303, 303, 329, 329, 335, 335, 357, 357, 373, 373, 384, 384, 396, 396, 420, 420, 440, 440, 454, 454, 466, 466, 480, 480, 489, 489, 496, 496], "q = (1/2, 1/2, 1/2)": [30, 33, 35, 38, 39, 43, 49, 51, 51, 52, 59, 61, 62, 63, 64, 67, 72, 74, 75, 77, 78, 84, 84, 85, 90, 95, 100, 100, 115, 128, 131, 132, 142, 150, 153, 158, 163, 166, 193, 209, 258, 274, 297, 298, 299, 315, 319, 330, 337, 352, 356, 360, 361, 372, 376, 379, 382, 391, 399, 404, 414, 420, 424, 431, 486, 489, 495, 497, 506, 507, 511, 512], "q = (1/2, 0, 0)": [31, 31, 35, 35, 40, 40, 41, 41, 51, 51, 60, 60, 63, 63, 67, 67, 69, 69, 70, 70, 81, 81, 85, 85, 93, 93, 102, 102, 119, 119, 135, 135, 142, 142, 157, 157, 185, 185, 191, 191, 269, 269, 294, 294, 318, 318, 320, 320, 340, 340, 362, 362, 368, 368, 376, 376, 403, 403, 420, 420, 440, 440, 454, 454, 466, 466, 482, 482, 490, 490, 494, 494]}, "dispersion_cm-1": {"(ζ, 0, 0)": {"ζ = 0": [0, 0, 0, 21, 29, 41, 41, 43, 45, 46, 51, 58, 59, 60, 63, 66, 69, 69, 79, 80, 81, 81, 90, 96, 99, 100, 104, 109, 117, 124, 125, 128, 132, 138, 161, 173, 185, 190, 194, 194, 261, 283, 286, 304, 307, 309, 312, 328, 335, 346, 346, 360, 362, 365, 378, 388, 407, 410, 418, 430, 440, 442, 449, 450, 458, 461, 486, 486, 487, 487, 494, 511], "ζ = 1/4*": [15, 20, 31, 33, 39, 41, 45, 46, 49, 50, 52, 54, 60, 60, 65, 68, 68, 70, 75, 76, 78, 81, 84, 92, 92, 97, 100, 105, 117, 123, 131, 133, 136, 140, 160, 166, 184, 191, 192, 192, 270, 276, 287, 300, 305, 317, 322, 326, 336, 340, 346, 361, 363, 370, 377, 383, 403, 415, 416, 424, 440, 441, 451, 452, 462, 465, 483, 484, 488, 489, 491, 505], "ζ = 1/2": [31, 31, 35, 35, 40, 40, 41, 41, 51, 51, 60, 60, 63, 63, 67, 67, 69, 69, 70, 70, 81, 81, 85, 85, 93, 93, 102, 102, 119, 119, 135, 135, 142, 142, 157, 157, 185, 185, 191, 191, 269, 269, 294, 294, 318, 318, 320, 320, 340, 340, 362, 362, 368, 368, 376, 376, 403, 403, 420, 420, 440, 440, 454, 454, 466, 466, 482, 482, 490, 490, 494, 494]}, "(0, ζ, 0)": {"ζ = 0": [0, 0, 0, 22, 29, 41, 41, 44, 45, 46, 51, 59, 59, 60, 63, 66, 69, 69, 79, 80, 81, 82, 90, 96, 99, 99, 105, 109, 122, 125, 128, 129, 132, 138, 157, 174, 186, 190, 193, 194, 269, 279, 283, 286, 304, 307, 310, 312, 330, 335, 346, 353, 362, 364, 377, 388, 389, 407, 418, 430, 442, 449, 450, 452, 458, 469, 484, 486, 487, 494, 511, 516], "ζ = 1/4*": [19, 20, 26, 29, 39, 41, 41, 46, 46, 49, 55, 56, 61, 62, 64, 66, 73, 73, 77, 80, 88, 89, 93, 93, 96, 98, 105, 110, 112, 112, 124, 131, 131, 134, 163, 166, 178, 179, 197, 201, 270, 276, 278, 290, 292, 308, 321, 323, 338, 340, 345, 356, 358, 372, 376, 389, 390, 404, 407, 416, 419, 424, 438, 450, 478, 488, 490, 492, 499, 501, 509, 519], "ζ = 1/2": [29, 29, 31, 31, 41, 41, 43, 43, 48, 48, 54, 54, 56, 56, 66, 66, 75, 75, 87, 87, 92, 92, 94, 94, 102, 102, 106, 106, 114, 114, 122, 122, 137, 137, 149, 149, 174, 174, 202, 202, 274, 274, 276, 276, 299, 299, 328, 328, 347, 347, 351, 351, 378, 378, 383, 383, 389, 389, 398, 398, 409, 409, 439, 439, 488, 488, 500, 500, 505, 505, 518, 518]}, "(0, 0, ζ)": {"ζ = 0": [0, 0, 0, 21, 29, 41, 42, 43, 45, 46, 51, 58, 59, 60, 63, 67, 69, 69, 79, 80, 81, 81, 90, 96, 99, 99, 104, 109, 117, 122, 128, 131, 132, 150, 157, 173, 185, 193, 194, 197, 261, 269, 283, 286, 307, 310, 311, 328, 335, 346, 346, 360, 362, 371, 377, 388, 389, 418, 428, 430, 440, 442, 450, 450, 458, 461, 469, 487, 487, 487, 508, 511], "ζ = 1/4*": [5, 11, 21, 29, 32, 40, 41, 44, 44, 49, 50, 59, 60, 62, 64, 67, 69, 71, 78, 80, 81, 81, 89, 93, 99, 99, 100, 104, 117, 120, 131, 131, 136, 149, 160, 171, 186, 192, 194, 196, 261, 269, 279, 291, 296, 311, 317, 329, 333, 337, 349, 364, 367, 370, 370, 388, 395, 415, 428, 430, 441, 442, 450, 450, 459, 461, 473, 485, 487, 488, 508, 510], "ζ = 1/2": [11, 11, 26, 26, 40, 40, 43, 43, 49, 49, 58, 58, 62, 62, 68, 68, 73, 73, 76, 76, 79, 79, 85, 85, 98, 98, 102, 102, 117, 117, 131, 131, 144, 144, 166, 166, 189, 189, 195, 195, 263, 263, 283, 283, 304, 304, 326, 326, 330, 330, 358, 358, 367, 367, 380, 380, 407, 407, 429, 429, 441, 441, 450, 450, 460, 460, 480, 480, 488, 488, 509, 509]}}, "density_of_states": {"bin_width_cm-1": 40, "percent_of_modes": [7, 20, 14, 7, 6, 1, 3, 6, 8, 8, 7, 3, 10]}, "mean_frequency_cm-1": 225, "mean_frequency_by_element_cm-1": {"Ag": 89, "Bi": 121, "O": 350}, "debye_temperature_of_the_mean_frequency_K": 432, "widest_gap_cm-1": 49, "branch_groups": [{"branches": 40, "range_cm-1": [0, 209], "kinetic_energy_percent": {"Ag": 57, "Bi": 28, "O": 14}}, {"branches": 32, "range_cm-1": [258, 520], "kinetic_energy_percent": {"O": 95}}], "zero_point_energy_meV_per_atom": 41.8, "vibrational_free_energy_meV_per_atom": {"50 K": 41, "100 K": 35, "200 K": 15, "298 K": -15, "600 K": -147, "1000 K": -380}, "vibrational_entropy_J_per_K_mol_atoms": {"50 K": 6.3, "100 K": 13.7, "200 K": 25.0, "298 K": 33.3, "600 K": 49.5, "1000 K": 61.9}, "isochoric_heat_capacity_J_per_K_mol_atoms": {"50 K": 8.4, "100 K": 13.3, "200 K": 19.2, "298 K": 21.8, "600 K": 24.1, "1000 K": 24.6}, "isochoric_specific_heat_at_298_K_J_per_g_K": 0.277, "mean_on_site_force_constant_N_per_m": {"Ag": 87, "Bi": 260, "O": 130}, "rms_displacement_along_one_axis_at_298_K_Å": null, "rms_displacement_along_one_axis_at_0_K_Å": null, "rms_displacement_by_axis_at_298_K_Å": null}, "structure": {"cell": {"a": 6.041, "b": 6.302, "c": 9.595}, "sites": [["Ag", "4c", 0.0278, 0.2532, 0], ["Ag", "4c", 0.2467, 0.0011, 0.2569], ["Bi", "2a", 0, 0, 0.6459], ["Bi", "2b", 0, 0.5, 0.3554], ["O", "4c", 0.1085, 0.7139, 0.5075], ["O", "4c", 0.1738, 0.6844, 0.1968], ["O", "4c", 0.1969, 0.8214, 0.8186]], "relaxed_in": "r²SCAN", "starting_structure": "a measured one from the Crystallography Open Database"}, "ground_state": {"method": "r²SCAN", "program": "dft", "energy_above_hull_meV_per_atom": 0, "magnetic_order": "none"}, "notes_on_the_results": {"notes": ["The zone's boundary is listed only where a wave doubles the cell. The softest mode there has 59% of its kinetic energy on Ag and 31% on Bi. Ag moves furthest.", "A mode at Γ or on the zone's boundary is too soft, beside the calculation's noise, to be sure of its frequency or that it's real, so the displacements are unsettled and may be far off, and the sums at 50 to 200 K are less sure than the rest."]}, "run_times": {"this_property": ["r²SCAN single point (24 atoms, 64 k-points): 53 s on 4 vCPUs (AMD EPYC).", "r²SCAN single point, 165 runs: from 16 s (24 atoms, 64 k-points) to 2.8 min (48 atoms, 32 k-points) on 16 vCPUs, summing to 2.4 h.", "r²SCAN DFPT permittivity and Born charges with their ground state (24 atoms, 72 k-points, further k-points of its own for the field's response): 84 s on 16 vCPUs (AMD EPYC).", "phonopy, phonon spectrum and thermal properties from given force constants (24 atoms): 4 s on 4 vCPUs (AMD EPYC).", "phonopy, phonon density of states from given force constants (24 atoms): 2 s on 4 vCPUs (AMD EPYC).", "phonopy, phonon dispersion from given force constants (24 atoms): 2 s on 4 vCPUs (AMD EPYC).", "Together these used 40 vCPU-hours."]}}